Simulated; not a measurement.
{"formula": "CuCrO2", "space_group": "P6_3/mmc", "property": "band gap and magnetic moments under pressure", "method": {"name": "r²SCAN+U (U = 1 eV on Cr), from cells of slightly less and more volume with the shape and atoms relaxed, at 0 K", "program": "dft", "known_error": "In our tests of r²SCAN on nine mostly stiff crystals without moments, the gap's dE/d ln V was on average 1.0 eV from the measured one and its dE/dP 7 meV per GPa, though a soft crystal's error per GPa can be many times that, and those tests say nothing of a magnet's slopes."}, "notes": ["The remaining notes are on the crystal's structure and ground state.", "In our tests on oxides, the gap in r²SCAN with a U missed measured ones by 0.5 eV on average, and was about as often too wide as too narrow.", "r²SCAN+U can choose the wrong magnetic order, or give one to a crystal that really has none."], "caution": "The crystal's structure or ground state is in some doubt; see the notes after the results.", "structure": {"cell": {"a": 2.972, "c": 11.398}, "sites": [["Cu", "2c", "1/3", "2/3", 0.25], ["Cr", "2a", 0, 0, 0], ["O", "4f", "1/3", "2/3", 0.0888]], "relaxed_in": "r²SCAN+U (U = 1 eV on Cr)", "starting_structure": "a measured one from the Crystallography Open Database"}, "values": {"gap_slope_with_pressure_meV_per_GPa": 8.7, "gap_slope_with_log_volume_eV": -1.39, "least_direct_gap_slope_with_log_volume_eV": -1.71, "log_moment_slope_with_log_volume": 0.27, "hydrostatic_bulk_modulus_GPa": 159}, "measured": ["Measured on CrCuO2 (R-3m): bulk modulus 156.7 GPa (powder, high-pressure X-ray diffraction)."], "ground_state": {"method": "r²SCAN+U", "program": "dft", "energy_above_hull_meV_per_atom": 0, "band_gap_eV": 2.14, "magnetic_order": "antiferromagnetic"}, "notes_on_the_results": {"notes": ["With 2% less and more volume (steps of 0.02 in ln V), and the shape and atoms relaxed, in the same magnetic order, the pressure changes by +3.30 and −3.08 GPa, which is a bulk modulus of 159 GPa. Each 1% of volume changes a by 0.47% and c by 0.07%.", "The r²SCAN+U gap changes by +26 meV when squeezed and by −30 meV when stretched, so dE/d ln V is −1.39 eV and dE/dP is 8.7 meV per GPa.", "The least direct gap changes by +33 meV when squeezed and by −36 meV when stretched, so its dE/d ln V is −1.71 eV and its dE/dP is 10.7 meV per GPa.", "The integral of the spin density's size, which is 0.76 μB per atom, changes by −0.54% when squeezed and by +0.54% when stretched, so d ln m/d ln V is 0.27.", "The remaining notes are on the crystal's structure and ground state.", "In its magnetic order, a distortion strains the crystal by up to 0.3% and shifts atoms by up to 0.02 Å, which is averaged out in the structure that is given."]}, "run_times": {"this_property": ["r²SCAN+U relaxation in a fixed cell, 6 runs (32 atoms, 120 k-points, spin-polarised): from 34 s (1 step) to 66 s (4 steps) on 16 vCPUs (AMD EPYC), summing to 5.3 min.", "r²SCAN+U single point with band energies, 3 runs (32 atoms, 120 k-points, bands at 43 k-points, spin-polarised): 37 to 41 s each on 16 vCPUs (AMD EPYC), summing to 1.9 min.", "Together these used 1.9 vCPU-hours."]}}